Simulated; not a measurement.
{"formula": "TlCdPuTe3", "space_group": "Cmcm", "property": "Bader charges", "method": {"name": "r²SCAN+rVV10, with Bader's analysis of the density", "program": "our DFT code", "known_error": "In our tests on over 100 crystals, our DFT code's and VASP's mean charges of an element differed by 0.01 e in the median, and by about 0.3 e at most, in perchlorates, where our DFT code's match a calculation with all the electrons."}, "notes": ["A Bader charge is not an oxidation state: in a salt it's usually smaller, and in an alloy it also counts how the atoms share the space.", "Our own script averages the atoms' charges, and gives any maximum of the density on a bond between two like atoms of a non-metal or metalloid to those atoms.", "The values leave out spin–orbit coupling.", "The remaining notes are on the crystal's structure and ground state.", "A partly filled 5f shell has several states in r²SCAN, and a calculation can end in one that is up to 0.1 eV per atom above the lowest, with another gap and another ranking of the magnetic orders.", "r²SCAN+rVV10 can choose the wrong magnetic order, or give one to a crystal that really has none."], "caution": "The crystal's structure or ground state is in some doubt; see the notes after the results.", "structure": {"cell": {"a": 4.503, "b": 15.169, "c": 11.762}, "sites": [["Tl", "4c", 0, 0.2408, 0.25], ["Cd", "4c", 0, 0.5348, 0.25], ["Pu", "4a", 0, 0, 0], ["Te", "4c", 0, 0.9175, 0.25], ["Te", "8f", 0, 0.3605, 0.5542]], "relaxed_in": "r²SCAN+rVV10", "starting_structure": "a calculated one from the Open Quantum Materials Database"}, "values": {"mean_charges_e": {"Tl": 0.53, "Cd": 0.44, "Pu": 1.57, "Te": -0.85}, "mean_basin_volumes_Å3": {"Tl": 31.8, "Cd": 21.6, "Pu": 23.1, "Te": 41.5}}, "ground_state": {"method": "r²SCAN+rVV10", "program": "our DFT code", "energy_above_hull_meV_per_atom": 14, "magnetic_order": "ferromagnetic", "kind_of_order_is_decided_in_this_method": false}, "notes_on_the_results": {"notes": ["The remaining notes are on the crystal's structure and ground state.", "The ground state's moments on plutonium are the spins alone, without the orbital moments that spin–orbit coupling brings. The real moments on plutonium, and their order, may be quite different, or they may vanish.", "The magnetic order is undecided, since the lowest states are too close to rank with confidence.", "The gap depends on the order: in r²SCAN+rVV10 and on the same k-points, another state, with opposed spins and no net moment, has a gap that is 0.13 eV wider.", "In r²SCAN+rVV10, a gap as narrow as this crystal's is often half the real one, or less."]}, "run_times": {"this_property": ["Our DFT code, r²SCAN+rVV10 single point with Bader charges (12 atoms, 160 k-points, spin-polarised): 2.4 min on 16 vCPUs (Intel Xeon)."]}}